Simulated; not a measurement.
{"formula": "Sc2Pd3Si", "space_group": "P6_3/mmc", "property": "orbital make-up of the electronic states", "method": {"name": "r²SCAN, with Löwdin's projections of the states", "program": "our DFT code", "known_error": "In our tests on 61 crystals, our DFT code and VASP agreed within 0.05 eV on a centre and 1 point on a share nine times in ten, but another choice of orbitals often changes a share by 10 to 60% of itself, and typically moves a centre by 0.1 eV, or by 0.3 for an early metal's d and 0.7 for a metal's p."}, "notes": ["Our DFT code projects the states on free atoms' orbitals, made orthogonal by Löwdin's method, and our own script averages over energy, so counts and shares are approximate.", "A shell's centre is the mean energy of the middle 80% of its filled states, over all its element's atoms, and its marks are the means around their 10% and 90% points. Its count includes its share of the bonds, so a formally empty shell has one too.", "Energies are from the Fermi level, and states are counted down to −12 eV, or −17 for Sc 3d and Si 3p. A shell may have gaps between its marks, so its centre is a mean and needn't be a level. Weight in a distant band can pull a mark far out, and the centre too.", "Densities of states are of both spins, and are converged to about 5%, except beside narrow peaks and in dips. Those at the Fermi level are averaged over about 0.1 eV, so beside a steep edge they take in its tail.", "The rest of the states lies in shells that aren't named, such as most elements' outer s, or in no orbital, as between the atoms. Most metals' empty p shells aren't projected on, so their neighbours' counts and shares take in part of that weight.", "The d shell of Sc is wide enough to take in part of the neighbours' states, so its weight in the filled states and at the Fermi level can be too high."], "structure": {"cell": {"a": 5.348, "c": 7.96}, "sites": [["Sc", "4f", "1/3", "2/3", 0.0552], ["Pd", "6h", 0.8324, 0.6648, 0.25], ["Si", "2a", 0, 0, 0]], "relaxed_in": "r²SCAN", "starting_structure": "a calculated one from the Alexandria database"}, "values": {"filled_shells": {"Sc 3d": {"electrons_per_atom": 1.7, "centre_eV": -2.34, "lower_mark_eV": -5.2, "upper_mark_eV": -0.3}, "Pd 4d": {"electrons_per_atom": 9.2, "centre_eV": -3.86, "lower_mark_eV": -5.5, "upper_mark_eV": -2.1}, "Si 3p": {"electrons_per_atom": 3.1, "centre_eV": -3.68, "lower_mark_eV": -6.2, "upper_mark_eV": -0.6}}, "states_at_the_fermi_level_per_eV_per_atom": 0.47, "mean_states_per_eV_per_atom_in_ranges_from_the_fermi_level": {"−1.5 to 0 eV": 0.47, "−0.3 to 0 eV": 0.46, "0 to 0.3 eV": 0.63, "0 to 1.5 eV": 0.9}, "shares_at_the_fermi_level_percent": {"Sc 3d": 47, "Pd 4d": 22, "Si 3p": 14, "the rest": 17}, "states_at_the_fermi_level_per_eV_per_atom_of_its_element": {"Sc 3d": 0.67, "Pd 4d": 0.21, "Si 3p": 0.39}}, "ground_state": {"method": "r²SCAN", "program": "our DFT code", "energy_above_hull_meV_per_atom": 80, "magnetic_order": "none"}, "notes_on_the_results": {"notes": ["Within 1.5 eV of the Fermi level the density of states, per eV and atom and averaged over about 0.1 eV, is highest (1.49) at +0.75 eV. It stays above half of that from +0.58 to +1.28 eV. Within 1.5 eV of the Fermi level it is lowest (0.26) at the upper end of that range."]}, "run_times": {"this_property": ["Our DFT code, r²SCAN single point with density of states (12 atoms, 320 k-points, 1,764-point k-mesh for the density of states): 9 s on 16 vCPUs (AMD EPYC)."]}}